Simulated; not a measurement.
{"formula": "HfCoAs", "space_group": "Pnma", "property": "Seebeck coefficient against doping and temperature", "of": {"carriers": "electrons"}, "method": {"name": "Boltzmann equation at a constant relaxation time, on HSE06's bands with spin–orbit coupling, as our own script fitted them to its levels and r²SCAN's", "program": "The DFT code and BoltzTraP2 26.3.1", "known_error": "In our tests on five undoped semimetals at 300 K, it had the wrong sign in two, and missed the measured coefficients by 8 to 79 μV/K, while it gave another, Fe₂VAl, a false gap of about 1 eV. In later tests with the DFT code on ScAs and WSi₂, whose bands overlap by over 1 eV, it had the right signs, and missed their small coefficients by up to 7 μV/K. Our only test on a doped crystal whose bands overlap by over 0.1 eV in r²SCAN was Cu₃SbSe₄, which is really a semiconductor, and there it missed measured coefficients by up to 370 μV/K."}, "notes": ["BoltzTraP2 interpolated the bands from 665 k-points that symmetry leaves distinct, and misses further points near the edges by about 2 meV.", "Each mass is that of one parabolic band with as many electrons and the same conductivity or Seebeck coefficient. Those are of the electrons alone, and count the undoped crystal's own among them.", "The values without an axis are for grains of all orientations side by side.", "While one sign of carrier conducts, the coefficient depends on how the relaxation time changes with energy, and not on its length. The second set of values has scattering in proportion to the density of states, which in doped crystals missed measurements by more, nearly always falling short, and sometimes had the wrong sign. Among undoped semimetals it had the measured sign in CoSi, NbP, NbAs, TaAs and ScAs, but on r²SCAN's bands not in Fe₂VAl.", "Doping only moves the Fermi level in the static crystal's bands, which is crude at 10²¹ per cm³. Phonon drag and polarons are left out, and whether the crystal can be so doped or so heated isn't calculated.", "The remaining notes are on the crystal's structure and ground state.", "A real form can lie above another if it is made at high pressure or temperature. DFT can also misrank two forms, as r²SCAN puts rutile above anatase, and hcp Co above bcc.", "r²SCAN puts the magnetic metals Cr, Fe and Co too low in energy beside many of their compounds, so one that has been made can seem unstable, most of all where that element is among its competing phases."], "caution": "Some of these results are doubtful; see the notes after them.", "values": {"net_doping_per_cm3": [1e+18, 1e+19, 1e+20, 1e+21], "seebeck_coefficient_microvolt_per_K": {"300 K": [-39, -41, -52, -23], "600 K": [-47, -49, -60, -46], "900 K": [-49, -50, -57, -64]}, "seebeck_coefficient_with_scattering_by_density_of_states_microvolt_per_K": {"300 K": [-14, -15, -23, -2], "600 K": [-43, -43, -40, -8], "900 K": [-50, -50, -47, -15]}, "seebeck_coefficient_by_axis_microvolt_per_K": {"a": {"300 K": [17, 17, 12, -33], "600 K": [24, 23, 11, -55], "900 K": [12, 11, 1, -67]}, "b": {"300 K": [-35, -38, -52, -24], "600 K": [-46, -48, -61, -46], "900 K": [-48, -49, -57, -61]}, "c": {"300 K": [-117, -116, -94, -17], "600 K": [-101, -101, -100, -44], "900 K": [-84, -84, -87, -69]}}, "conductivity_over_relaxation_time_1e18_per_ohm_m_s": {"300 K": [13, 13, 17, 49], "600 K": [18, 18, 20, 48], "900 K": [25, 25, 26, 46]}, "conductivity_over_relaxation_time_by_axis_1e18_per_ohm_m_s": {"a": {"300 K": [11, 10, 9.8, 18], "600 K": [11, 11, 11, 18], "900 K": [13, 13, 13, 18]}, "b": {"300 K": [20, 20, 25, 80], "600 K": [28, 28, 31, 76], "900 K": [39, 39, 41, 72]}, "c": {"300 K": [8.6, 9.1, 15, 49], "600 K": [15, 16, 19, 49], "900 K": [23, 23, 25, 47]}}, "undoped_seebeck_coefficient_microvolt_per_K": {"300 K": -39, "600 K": -47, "900 K": -49}, "undoped_seebeck_coefficient_with_scattering_by_density_of_states_microvolt_per_K": {"300 K": -14, "600 K": -43, "900 K": -50}, "undoped_seebeck_coefficient_by_axis_microvolt_per_K": {"a": {"300 K": 17, "600 K": 24, "900 K": 12}, "b": {"300 K": -35, "600 K": -46, "900 K": -48}, "c": {"300 K": -117, "600 K": -101, "900 K": -84}}, "undoped_conductivity_over_relaxation_time_1e18_per_ohm_m_s": {"300 K": 13, "600 K": 18, "900 K": 25}, "undoped_conductivity_over_relaxation_time_by_axis_1e18_per_ohm_m_s": {"a": {"300 K": 11, "600 K": 11, "900 K": 13}, "b": {"300 K": 20, "600 K": 28, "900 K": 39}, "c": {"300 K": 8.5, "600 K": 15, "900 K": 23}}, "undoped_carriers_of_each_sign_per_cm3": {"300 K": 6.6e+19, "600 K": 1.5e+20, "900 K": 3e+20}, "fermi_level_above_the_conduction_band_bottom_eV": {"300 K": [0.07, 0.07, 0.11, 0.32], "600 K": [0.09, 0.09, 0.11, 0.31], "900 K": [0.11, 0.12, 0.13, 0.29]}, "conductivity_mass_in_electron_masses": {"300 K": [0.28, 0.29, 0.31, 0.57], "600 K": [0.36, 0.36, 0.38, 0.59], "900 K": [0.47, 0.47, 0.48, 0.65]}, "seebeck_mass_in_electron_masses": {"300 K": [0.94, 0.94, 0.96, 0.76], "600 K": [0.9, 0.9, 0.9, 0.82], "900 K": [0.89, 0.89, 0.89, 0.88]}, "highest_power_factor_over_relaxation_time_1e10_W_per_m_K2_s": {"300 K": 5.2, "600 K": 12, "900 K": 19}, "doping_at_that_power_factor_per_cm3": {"300 K": 2e+20, "600 K": 5e+20, "900 K": 9e+20}, "seebeck_coefficient_at_that_power_factor_microvolt_per_K": {"300 K": -50, "600 K": -63, "900 K": -66}, "overlap_of_these_bands_eV": 0.21}, "structure": {"cell": {"a": 6.431, "b": 3.797, "c": 7.195}, "sites": [["Hf", "4c", 0.0193, 0.25, 0.1875], ["Co", "4c", 0.1377, 0.25, 0.5637], ["As", "4c", 0.2683, 0.25, 0.8849]], "relaxed_in": "r²SCAN", "starting_structure": "a calculated one from the Materials Project"}, "ground_state": {"method": "r²SCAN", "program": "dft", "energy_above_hull_meV_per_atom": 46, "magnetic_order": "none"}, "notes_on_the_results": {"notes": ["The bands are r²SCAN's, corrected by a fit to HSE06's own levels at 54 k-points. Near the edges the fit misses a point that is left out of it by about 17 meV, on average.", "The bands have an overlap of 0.21 eV, against an overlap of 0.16 eV in r²SCAN with spin–orbit coupling. A narrow gap or an overlap can change much with the method, and these results with it.", "Within 0.3 eV of their bottom, the conduction bands have minima at a point near k = (0.35, 0, 0.4) (4 valleys). Here k is in the reciprocal axes of the conventional cell. Valleys with a barrier of under 15 meV between them count as one.", "If the real crystal has a gap, even HSE06 may leave it too narrow or closed, since the structure was relaxed without one, which can move the bonds that set it.", "The undoped crystal's own electrons and holes change the coefficient by 10 μV/K or more up to 10²⁰ per cm³ at 300 K, up to 10²⁰ at 600 K and up to 10²¹ at 900 K, and the second set's often at heavier doping and lower temperature too. Those values hang on the overlap, and on giving electrons and holes the same relaxation time.", "The undoped values hang on the overlap, and the coefficient above all on the assumption that electrons and holes have the same relaxation time.", "The highest power factor is sought among the dopings of 10¹⁷ to 10²¹ per cm³ that give the coefficient the carriers' own sign, and leave the Fermi level within 0.5 eV of the overlap. At 300, 600 and 900 K its coefficient is under 100 μV/K in size, so the carriers' own conduction of heat would leave a poor thermoelectric.", "The remaining notes are on the crystal's structure and ground state.", "The crystal lies 46 meV per atom above another structure of this formula, one from Alexandria in space group F-43m.", "The ground state's bands, in r²SCAN, touch or overlap only slightly, and that functional can close a real gap."]}, "run_times": {"this_property": ["r²SCAN+SOC single point with band energies, 16 runs (12 atoms, 108 k-points): from 20 s (bands at 12 k-points) to 40 s (bands at 66 k-points) on 16 vCPUs, summing to 8.6 min.", "Gaussian-process model of a hybrid's correction to the bands, 4 runs: 3 to 4 s each on 4 vCPUs (Intel Xeon), summing to 15 s.", "HSE06+SOC single point with band energies, 7 runs (12 atoms, 45 k-points, bands at 6 k-points, light settings): 97 s to 3.1 min each on 32 vCPUs, summing to 14 min.", "BoltzTraP2, band interpolation and Boltzmann transport (12 atoms, 9 bands, 665 irreducible k-points): 21 s on 4 vCPUs (Intel Xeon).", "BoltzTraP2, band interpolation and search for valleys (12 atoms, 9 bands, 665 irreducible k-points): 19 s on 4 vCPUs (Intel Xeon).", "Together these used 10 vCPU-hours."]}}